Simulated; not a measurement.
{"property": "how strain changes a point defect's energies", "host": "fluorite-type NiSi2", "formula": "NiSi2", "defect": "C on a site of Si", "symbol": "C_Si", "method": "Plane-wave PAW DFT, in a supercell of 96 sites with 6×6×6 k-points, Methfessel–Paxton smearing of 0.2 eV and the defect's own symmetry, at 0 K and without vibrations, dispersion or spin–orbit coupling. It started on that site and was rattled and relaxed, and no other site was searched. PBEsol relaxed the atoms to 0.005 eV/Å without strain, and to 0.01 at each strain of the series. r²SCAN and RPBE each moved the atoms again, without strain. Each method has its own lattice and elastic constants, and its cutoff's middle is 390 eV in PBEsol, 570 eV in r²SCAN and 390 eV in RPBE. Each relaxed cell was searched for lower electronic states of that symmetry. A strained one starts from the unstrained structure and magnetic order, so another form may come lower under strain. Dipoles come from the stress less the perfect supercell's, averaged over the defect's own symmetry.", "known_error": "On about 4×4×4 k-points the main method (PBEsol, or RPBE in Fe, Co and Ni) missed 63 measured volumes of solutes and vacancies in elemental metals by just over 25% of their mean size on average, with every clear sign right, which narrowly fails a mark that was set beforehand. It was worst in iron and for both vacancies that were checked, whose contractions came out about twice the measured ones. No compound was checked. The series' departures from straight lines depend on the k-mesh, and are unsure.", "definitions": "Strain and stress are positive in tension. The conventional cell's a lies along x and its b in the plane of x and y, and tensors are listed as xx, yy, zz, yz, xz and xy. The elastic dipole is minus the formation energy's slope in the strain, with the atoms' chemical potentials fixed. The relaxation volume is that energy's slope in the pressure, where 1 Å³ is 6.24 meV/GPa. It's the crystal's change of volume at a fixed number of sites. An atom's listed neighbours are only its nearest, and may leave out bonds that are over about a tenth longer. Under biaxial strain the crystal is a film on the named plane with a free face, and under uniaxial stress a bar along the named direction with free sides, both by linear elasticity.", "notes": [], "host_crystal": {"space_group": "Fm-3m", "a_b_c_Å": {"PBEsol": [5.39, 5.39, 5.39], "r²SCAN": [5.386, 5.386, 5.386], "RPBE": [5.479, 5.479, 5.479]}, "volume_per_atom_Å3": {"PBEsol": 13.05, "r²SCAN": 13.02, "RPBE": 13.7}, "bulk_modulus_GPa": {"PBEsol": 160, "r²SCAN": 162, "RPBE": 138}, "elastic_constants_in_PBEsol_GPa": {"C11": 198, "C12": 141, "C44": 81}}, "structure_in_PBEsol": {"point_group_within_0.04_Å": "-43m", "in_words": "One C has 4 Ni at 2.31 Å, and lies on a site of Si, which in the perfect crystal has 4 neighbours at a mean 2.33 Å.", "nearest_atoms_Å": ["C 0.00 0.00 0.00", "Ni -1.33 -1.33 -1.33", "Ni 1.33 1.33 -1.33", "Ni 1.33 -1.33 1.33", "Ni -1.33 1.33 1.33"]}, "Bader_charges_and_volumes_in_PBEsol": "C -0.65 e and 11.8 Å³; the perfect host's Ni -0.98 e and 13.4 Å³; the perfect host's Si +0.49 e and 12.9 Å³", "elastic_dipole_eV": {"PBEsol": [-7.9, -7.9, -7.9, 0.0, 0.0, 0.0], "r²SCAN": [-7.6, -7.6, -7.6, 0.0, 0.0, 0.0], "RPBE": [-7.0, -7.0, -7.0, 0.0, 0.0, 0.0]}, "relaxation_volume_Å3": {"PBEsol": -7.9, "r²SCAN": -7.5, "RPBE": -8.1}, "slopes_of_the_formation_energy": {"meV_per_%_of_biaxial_strain": {"(0 0 1)": {"PBEsol": 45, "r²SCAN": 46, "RPBE": 41}}, "meV_per_%_of_strain_under_uniaxial_stress": {"[1 0 0]": {"PBEsol": 13, "r²SCAN": 14, "RPBE": 12}}}, "agreement_of_the_methods": "Each of the defect's volumes and slopes has 3 methods. Of the 3 that aren't close to zero, they agree on every sign, and their range is a median 12% of the largest size.", "series_in_PBEsol": {"hydrostatic_pressure": {"volume_change_%": [-1.5, 0.0, 1.5], "pressure_GPa": [2.49, 0.0, -2.32], "defect": {"change_in_formation_energy_meV": [-121, 0, 116], "mean_distance_from_C_to_its_4_nearest_Ni_Å": [2.3, 2.312, 2.323]}}, "biaxial_strain_on_(0 0 1)": {"strain_%": [-2.0, -1.0, 0.0, 1.0, 2.0], "stress_GPa": [-3.0, -1.44, 0.0, 1.37, 2.76], "volume_change_per_unit_strain": 0.57, "defect": {"change_in_formation_energy_meV": [-97, -44, 0, 48, 93], "mean_distance_from_C_to_its_4_nearest_Ni_Å": [2.301, 2.306, 2.312, 2.315, 2.319]}}, "uniaxial_stress_along_[1 0 0]": {"strain_%": [-1.0, 0.0, 1.0], "stress_GPa": [-0.8, 0.0, 0.81], "volume_change_per_unit_strain": 0.17, "defect": {"change_in_formation_energy_meV": [-12, 0, 14], "mean_distance_from_C_to_its_4_nearest_Ni_Å": [2.31, 2.312, 2.312]}}}, "run_times": ["PBEsol relaxation, in the DFT code (96 atoms): 21 s on 16 vCPUs (AMD EPYC).", "PBEsol relaxation and search for lower states of the perfect supercell, in the DFT code (96 atoms): 55 s on 16 vCPUs (AMD EPYC).", "PBEsol relaxation and search for lower states, in the DFT code (96 atoms): 179 s on 16 vCPUs (AMD EPYC).", "PBEsol relaxations and searches for lower states under strain of the perfect supercell, in the DFT code, 3 runs (96 atoms): 97 to 246 s each on 16 vCPUs (AMD EPYC).", "PBEsol relaxations and searches for lower states under strain, in the DFT code, 3 runs (96 atoms): 300 to 1,008 s each on 16 vCPUs (AMD EPYC).", "r²SCAN relaxation and search for lower states of the perfect supercell, in the DFT code (96 atoms): 91 s on 16 vCPUs (AMD EPYC).", "r²SCAN relaxation and search for lower states, in the DFT code (96 atoms): 376 s on 16 vCPUs (AMD EPYC).", "RPBE relaxation and search for lower states of the perfect supercell, in the DFT code (96 atoms): 55 s on 16 vCPUs (AMD EPYC).", "RPBE relaxation and search for lower states, in the DFT code (96 atoms): 166 s on 16 vCPUs (AMD EPYC)."]}